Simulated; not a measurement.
{"formula": "BaSr3F8", "space_group": "Pm-3m", "property": "dielectric response", "method": {"name": "r²SCAN perturbation theory, at 0 K", "program": "dft", "known_error": "In our tests against measurements, in r²SCAN, electronic permittivities of main-group and closed-shell compounds were typically 4% too high (65 crystals), and static ones under 20 were 4% off (85, mostly measured at room temperature)."}, "notes": ["The indices and the reflectance, at normal incidence, hold well below the gap and above the vibrations, and the polarisability is by Clausius and Mossotti's relation.", "Tensors have x along a and y in the plane of a and b, and a Born tensor is that of the atom at its site's listed position, with a row for each direction of the field.", "The listed frequencies are harmonic, at Γ and transverse, with each degenerate set given once. Stability away from Γ wasn't calculated.", "The remaining notes are on the crystal's structure and ground state.", "The gap of a halide in r²SCAN is typically 25 to 35% too narrow, by our tests."], "values": {"static_permittivity": 7.03, "electronic_permittivity": 2.19, "ionic_permittivity": 4.83, "refractive_index": 1.48, "principal_refractive_indices": [1.481, 1.481, 1.481], "birefringence": 0.0, "reflectance_below_the_gap": 0.038, "electronic_polarisability_Å3_per_formula_unit": 13.9, "static_permittivity_tensor": [[7.03, 0, 0], [0, 7.03, 0], [0, 0, 7.03]], "electronic_permittivity_tensor": [[2.19, 0, 0], [0, 2.19, 0], [0, 0, 2.19]], "born_charges_e": [{"site": "Ba", "mean": 2.55}, {"site": "Sr", "mean": 2.41}, {"site": "F", "mean": -1.22, "tensor": [[-1.22, -0.03, -0.03], [-0.03, -1.22, -0.03], [-0.03, -0.03, -1.22]]}], "infrared_active_frequencies_cm-1": [109, 194, 208, 279], "permittivity_that_each_adds": [0.01, 0.14, 4.63, 0.06], "other_optical_frequencies_cm-1": [126, 143, 175, 177, 197, 268, 277, 339, 357], "highest_polar_longitudinal_frequency_cm-1": 375}, "structure": {"cell": {"a": 5.894}, "sites": [["Ba", "1a", 0, 0, 0], ["Sr", "3c", 0, 0.5, 0.5], ["F", "8g", 0.2574, 0.2574, 0.2574]], "relaxed_in": "r²SCAN", "starting_structure": "a calculated one from the Alexandria database"}, "ground_state": {"method": "r²SCAN", "program": "dft", "energy_above_hull_meV_per_atom": 14, "magnetic_order": "none"}, "notes_on_the_results": {"notes": ["Of the 4.83 that the ions add to the mean permittivity, 4.63 comes from the vibration at 208 cm⁻¹ (kinetic energy 68% F and 30% Sr). The lowest vibration that adds 0.1 or more is at 194 cm⁻¹ (80% Sr and 16% Ba), and adds 0.14. The polar vibrations' mean frequency, weighted by what each adds and taken over inverse squares, is 208 cm⁻¹.", "The lowest optical vibration's kinetic energy is 53% Ba and 42% Sr, and the highest one's 100% F.", "The structure's symmetry forbids piezoelectricity."]}, "run_times": {"this_property": ["r²SCAN DFPT Γ-point phonons, permittivity and Born charges with their ground state (12 atoms, 54 k-points, further k-points of its own for the field's response): 15 s on 16 vCPUs (AMD EPYC)."]}}